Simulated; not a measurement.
{"conductor": "Mo (bcc)", "grain_boundary": "asymmetric 52.2° boundary (3 -4 0)/(2 -11 10) (Σ75)", "guest": "H", "series": ["One H atom in each repeat of the asymmetric 52.2° boundary (3 -4 0)/(2 -11 10) (Σ75) of Mo (bcc)"], "method_of_the_energies": "Plane-wave PAW DFT in our DFT code, at 0 K, without vibrations or spin–orbit coupling. The periodic cell has 296 atoms, and two boundaries about 16 Å apart, which an inversion makes alike. r²SCAN relaxed its atoms (to 0.015 eV/Å, on a coarser mesh, and without the program's test for saddles) and its third vector. The energies are single points on a mesh of 14 k-points in the whole zone, in a single layer along the normal, with a Gaussian smearing of 0.15 eV extrapolated to none, and with the search for lower electronic states on. Those in PBEsol and RPBE are on r²SCAN's structures, scaled evenly to each method's own bulk volume. The plane waves fade out smoothly around 540 eV in r²SCAN, 510 eV in PBEsol and 510 eV in RPBE. The segregation energy is the cost of moving the guest to the boundary from the perfect crystal, so a negative one favours the boundary. In the perfect crystal the guest has the lowest of 2 forms that r²SCAN relaxed, in holes that a learned potential proposed or in an atom's place. That cell is fixed, and has 144 sites and 64 k-points. Any of the host's atoms that are gained or lost count at the bulk's energy. The clean boundary has the same cutoffs and k-points.", "method_of_the_resistance": "Landauer transmission at zero bias between two semi-infinite perfect crystals, from plane-wave PAW DFT in our DFT code, in r²SCAN, PBEsol and LAK (the meta-GGA of Lebeda, Aschebrock and Kümmel), all on one structure. The junction's potential comes from a slab of 437 atoms, with about 15 Å or more of each crystal, k-points that span 38 Å or more, a Gaussian smearing of 0.1 eV and no search for lower electronic states. Each crystal's potential comes from a bulk run of its own. The plane waves fade out smoothly around 540 eV in r²SCAN, 510 eV in PBEsol and 570 eV in LAK. The conductance per area, G, is averaged over the electrons' energies at 300 K, with the atoms at rest, and is summed over 32 inequivalent k-points in r²SCAN, on a fixed mesh of 10×6. With G₁ and G₂ the perfect crystals' ballistic conductances, the specific resistance is 1/G − (1/G₁ + 1/G₂)/2, a formula that takes the arriving electrons' directions to be randomised. 1 fΩ m² is 10⁻¹⁵ Ω m². The junction is one boundary of the periodic cell, cut midway to the next on each side, and not relaxed again. The program's second, refined self-consistent run was left out.", "structure_found_by": "The clean boundary is the lowest that r²SCAN relaxed after a search on learned potentials. The learned potential PET-MAD relaxed one H atom in each of 250 of the boundary's holes, which gave 210 unlike sites that lie within 4 Å of its plane and beside a disturbed atom. This series takes that potential's three lowest, and others spread evenly over its ranks. This one was number 66 from the lowest, and r²SCAN relaxed it, with no annealing. The guests repeat with the cell.", "tests": "For three lone O and C atoms at such boundaries in Ru and Cu, finer meshes at the boundary changed the segregation energy by at most 0.025 eV (2.5%). A finer sum over k-points, with 15 Å of each crystal in place of 11, changed the added resistance by at most 3% of itself. Thicker grains weren't tested with a guest. Without one, grains about 1.7 times as thick changed the resistance by 7% in MoSi2, by 4% in Cu and by under 2% in seven other conductors. On 15 ordered grain boundaries in 11 conductors, 25 Å of each crystal in the slab changed the resistance by at most 0.5%. As a second code, SIESTA with TBtrans repeated 21 of our smaller general boundaries and faults in PBEsol, on the same structures and by the same formula. Of those, 9 had guests, and all were drawn at random. Our DFT code's whole resistance differed from SIESTA's by a median 0.9%, and by at most 19%.", "lab_check": "We found no usable measurement of what a known amount of an impurity adds to a boundary's resistance. On elemental metals' clean boundaries this method missed its lab check, as in earlier studies, since real polycrystals resisted up to several times as much. These energies haven't been compared with measurements.", "geometry": {"chosen": "At random, from the boundaries with unlike planes on the two sides that fit a small periodic cell, are turned by over 15° and lie over 10° from a symmetric one, leaving out those near Σ3 to Σ11. It stands for a general boundary, but isn't a draw from a real film's.", "lower grain": {"plane": "(3 -4 0)", "along_x": "[0 0 -1]"}, "upper grain": {"plane": "(2 -11 10)", "along_x": "[-1 -2 -2]"}, "disorientation_deg": 52.2, "that_smallest_equivalent_rotation's_axis_from_the_boundary's_normal_deg": 90, "sigma": 75, "largest_strain_of_either_grain_in_the_plane_percent": 0.0, "r²SCAN_lattice_constants_A": [3.151, 3.151, 3.151]}, "guests_per_nm2": 0.67, "segregation_energy_eV": {"r²SCAN": -0.42, "PBEsol": -0.46, "RPBE": -0.41}, "resistance": {"r²SCAN": {"specific_resistance_fOhm_m2": 0.96, "conductance_per_fOhm_m2": 0.5529, "perfect_crystal's_ballistic_conductance_per_fOhm_m2": {"lower grain": 1.19, "upper grain": 1.17}, "percent_of_channels_reflected": {"lower grain": 53.4, "upper grain": 52.7}, "percent_that_must_reflect_for_want_of_a_channel_at_the_same_wavevector_of_this_cell": {"lower grain": 6.0, "upper grain": 4.0}, "change_in_the_resistance_on_every_other_k_point_percent": -0.3}, "PBEsol": {"specific_resistance_fOhm_m2": 0.92, "conductance_per_fOhm_m2": 0.5739, "perfect_crystal's_ballistic_conductance_per_fOhm_m2": {"lower grain": 1.22, "upper grain": 1.21}, "percent_of_channels_reflected": {"lower grain": 53.2, "upper grain": 52.4}, "percent_that_must_reflect_for_want_of_a_channel_at_the_same_wavevector_of_this_cell": {"lower grain": 5.0, "upper grain": 4.0}, "change_in_the_resistance_on_every_other_k_point_percent": 0.1}, "LAK": {"specific_resistance_fOhm_m2": 1.02, "conductance_per_fOhm_m2": 0.5276, "perfect_crystal's_ballistic_conductance_per_fOhm_m2": {"lower grain": 1.15, "upper grain": 1.13}, "percent_of_channels_reflected": {"lower grain": 53.9, "upper grain": 53.2}, "percent_that_must_reflect_for_want_of_a_channel_at_the_same_wavevector_of_this_cell": {"lower grain": 6.0, "upper grain": 4.0}, "change_in_the_resistance_on_every_other_k_point_percent": -0.2}}, "its_range_across_methods_as_percent_of_their_mean": 9.9, "resistivity_that_one_such_boundary_across_a_line_every_10_nm_would_add_uOhm_cm": {"r²SCAN": 9.6, "PBEsol": 9.2, "LAK": 10.2}, "the_clean_boundary": {"r²SCAN_energy_J_m2": 2.03, "specific_resistance_fOhm_m2": {"r²SCAN": 0.945, "PBEsol": 0.906, "LAK": 0.999}}, "added_resistance": {"fOhm_m2": {"r²SCAN": 0.015, "PBEsol": 0.014, "LAK": 0.016}, "as_percent_of_the_clean": {"r²SCAN": 1.6, "PBEsol": 1.5, "LAK": 1.6}, "agreement": "Every method has the resistance rise.", "fOhm_m2_on_every_other_k_point": {"r²SCAN": 0.016, "PBEsol": 0.016, "LAK": 0.016}}, "the_boundary": {"about": "In r²SCAN, against the perfect crystal with as many atoms. An atom is disturbed if its dozen or so nearest neighbours lie, as a root mean square, over 0.27 Å from their places on either side. Those counts, the distances and the holes are of the host's atoms alone. A guest's neighbours reach to 1.25 times its shortest bond to another element, allowing for the atoms' sizes.", "guests": [{"height_over_the_boundary's_plane_A": 0.5, "neighbours_A": [["Mo", 1.92], ["Mo", 1.92], ["Mo", 1.95], ["Mo", 2.02], ["Mo", 2.1]], "Voronoi_volume_A3": 9.2, "Bader_charge_e": -0.5}], "the_guest_in_the_bulk": {"sort": "an added atom", "neighbours_A": [["Mo", 1.83], ["Mo", 1.83], ["Mo", 1.83], ["Mo", 1.84]], "Voronoi_volume_A3": 8.8, "Bader_charge_e": -0.56}, "farthest_that_a_host_atom_moved_A": 0.13, "with_the_guests": {"repeat's_area_A2": 148.9, "excess_volume_A3_per_A2": 0.24, "disturbed_atoms_per_nm2": 31.6, "thickness_of_their_layer_A": 5.3, "change_in_pairs_within_3.8_A_per_nm2": {"Mo–Mo": -7.4}, "shortest_distances_A": {"Mo–Mo": {"here": 2.38, "in_the_bulk": 2.73}}, "roomiest_hole's_distance_to_its_atoms_A": {"here": 2.23, "in_the_bulk": 1.76}}, "clean": {"repeat's_area_A2": 148.9, "excess_volume_A3_per_A2": 0.23, "disturbed_atoms_per_nm2": 31.6, "thickness_of_their_layer_A": 5.2, "change_in_pairs_within_3.8_A_per_nm2": {"Mo–Mo": -7.4}, "shortest_distances_A": {"Mo–Mo": {"here": 2.39, "in_the_bulk": 2.73}}, "roomiest_hole's_distance_to_its_atoms_A": {"here": 2.23, "in_the_bulk": 1.76}}}, "structure": {"repeat_in_the_plane_A": [[9.4523, 0.0, 0.0], [-3.1508, 15.7539, 0.0]], "lower_crystal": {"fills_the_heights_below_A": -0.158, "vectors_A": [[-3.1508, 0.0, 0.0], [0.0, -15.7539, 0.0], [1.5754, -2.2055, 0.3151]], "atoms_A": [["Mo", 4.726, 7.877, 0.0]]}, "atoms_between_A": [["Mo", 4.726, 7.878, -0.005], ["Mo", -1.575, 7.877, 0.0], ["Mo", 1.575, 7.875, 0.005], ["Mo", 3.18, 5.675, 0.299], ["Mo", 6.328, 5.67, 0.302], ["Mo", 0.031, 5.671, 0.307], ["Mo", 1.615, 3.465, 0.605], ["Mo", 4.764, 3.464, 0.611], ["Mo", 7.914, 3.461, 0.617], ["Mo", 3.172, 1.252, 0.926], ["Mo", 6.312, 1.25, 0.933], ["Mo", 0.014, 1.25, 0.934], ["Mo", -1.594, 14.808, 1.269], ["Mo", 4.701, 14.808, 1.275], ["Mo", 1.554, 14.808, 1.284], ["Mo", 6.254, 12.62, 1.589], ["Mo", -0.044, 12.623, 1.591], ["Mo", 3.102, 12.614, 1.604], ["Mo", -1.623, 10.404, 1.888], ["Mo", 4.681, 10.408, 1.905], ["Mo", 1.536, 10.406, 1.91], ["Mo", 0.004, 8.182, 2.201], ["Mo", 6.287, 8.178, 2.203], ["Mo", 3.151, 8.181, 2.216], ["Mo", 7.92, 5.98, 2.524], ["Mo", 4.767, 5.99, 2.527], ["Mo", 1.619, 5.976, 2.528], ["Mo", 3.218, 3.8, 2.791], ["Mo", 0.062, 3.796, 2.801], ["Mo", 6.366, 3.801, 2.805], ["Mo", 1.623, 1.564, 3.087], ["Mo", 4.772, 1.561, 3.115], ["Mo", 7.906, 1.551, 3.117], ["Mo", 6.254, 15.104, 3.499], ["Mo", -0.042, 15.106, 3.521], ["Mo", 3.093, 15.109, 3.532], ["Mo", -1.659, 12.947, 3.797], ["Mo", 4.638, 12.961, 3.819], ["Mo", 1.488, 12.973, 3.839], ["Mo", -0.088, 10.756, 4.056], ["Mo", 6.208, 10.751, 4.07], ["Mo", 3.062, 10.721, 4.096], ["Mo", -1.611, 8.472, 4.334], ["Mo", 1.606, 8.457, 4.402], ["Mo", 4.698, 8.489, 4.42], ["Mo", 3.245, 6.273, 4.776], ["Mo", 6.392, 6.252, 4.782], ["Mo", 0.088, 6.253, 4.792], ["Mo", 4.87, 4.121, 5.007], ["Mo", 1.728, 4.094, 5.008], ["Mo", 8.022, 4.107, 5.022], ["Mo", 0.133, 1.879, 5.161], ["Mo", 3.28, 1.889, 5.179], ["Mo", 6.416, 1.897, 5.212], ["Mo", -1.741, 15.413, 5.731], ["Mo", 4.507, 15.375, 5.867], ["Mo", 1.378, 15.385, 6.029], ["Mo", 2.895, 13.225, 6.122], ["Mo", 6.101, 13.321, 6.122], ["Mo", -0.244, 13.256, 6.126], ["Mo", -1.787, 11.065, 6.208], ["Mo", 1.384, 11.015, 6.209], ["Mo", 4.554, 11.106, 6.227], ["Mo", -0.111, 8.792, 6.317], ["Mo", 6.253, 8.749, 6.433], ["Mo", 3.17, 8.737, 6.638], ["Mo", 4.96, 6.553, 7.14], ["Mo", 1.825, 6.409, 7.187], ["Mo", 0.36, 4.214, 7.21], ["Mo", -1.313, 6.594, 7.21], ["Mo", 3.478, 4.299, 7.216], ["Mo", 8.231, 1.878, 7.226], ["Mo", 1.977, 1.901, 7.271], ["Mo", 6.631, 4.394, 7.281], ["Mo", 5.102, 2.152, 7.33], ["H", 8.231, 3.745, 8.198], ["Mo", 1.044, 8.756, 8.401], ["Mo", -1.659, 9.394, 8.439], ["Mo", 5.171, 10.088, 8.458], ["Mo", 2.604, 10.99, 8.468], ["Mo", -0.102, 11.614, 8.498], ["Mo", 4.151, 13.155, 8.51], ["Mo", 6.725, 12.326, 8.512], ["Mo", -1.209, 14.617, 8.585], ["Mo", 1.431, 13.835, 8.586], ["Mo", 5.622, 15.343, 8.741], ["Mo", 6.111, 0.236, 8.918], ["Mo", 3.44, 0.941, 9.203], ["Mo", 0.678, 1.833, 9.392], ["Mo", 7.45, 2.587, 9.513], ["Mo", 2.24, 4.048, 9.53], ["Mo", 4.877, 3.327, 9.566], ["Mo", -0.378, 4.835, 9.679], ["Mo", 3.881, 6.24, 9.704], ["Mo", 6.441, 5.554, 9.727], ["Mo", 1.318, 6.889, 10.092], ["Mo", -1.264, 7.646, 10.196], ["Mo", 5.567, 8.357, 10.25], ["Mo", 3.007, 9.142, 10.411], ["Mo", 0.377, 9.943, 10.591], ["Mo", 7.201, 10.648, 10.645], ["Mo", 4.584, 11.385, 10.685], ["Mo", 1.951, 12.145, 10.76], ["Mo", -0.701, 12.868, 10.805], ["Mo", 6.133, 13.6, 10.87], ["Mo", 3.494, 14.324, 10.97], ["Mo", 0.841, 15.019, 11.094], ["Mo", 1.336, 0.005, 11.231], ["Mo", 8.133, 0.728, 11.358], ["Mo", 5.494, 1.459, 11.474], ["Mo", 2.86, 2.206, 11.59], ["Mo", 0.222, 2.965, 11.707], ["Mo", 7.043, 3.701, 11.819], ["Mo", 4.413, 4.439, 11.871], ["Mo", 1.817, 5.154, 11.99], ["Mo", -0.819, 5.888, 12.13], ["Mo", 6.025, 6.622, 12.205], ["Mo", 3.432, 7.362, 12.325], ["Mo", 0.82, 8.102, 12.473], ["Mo", 7.653, 8.846, 12.576], ["Mo", 5.057, 9.58, 12.673], ["Mo", 2.458, 10.329, 12.778], ["Mo", -0.181, 11.081, 12.883], ["Mo", 6.639, 11.819, 12.962], ["Mo", 4.019, 12.544, 13.046], ["Mo", 1.378, 13.273, 13.144], ["Mo", -1.261, 14.009, 13.241], ["Mo", 5.555, 14.731, 13.342], ["Mo", 2.91, 15.455, 13.452], ["Mo", 3.426, 0.436, 13.565], ["Mo", 0.786, 1.167, 13.673], ["Mo", 7.599, 1.898, 13.783], ["Mo", 4.97, 2.635, 13.89], ["Mo", 2.35, 3.374, 13.988], ["Mo", -0.278, 4.11, 14.1], ["Mo", 6.544, 4.844, 14.208], ["Mo", 3.937, 5.581, 14.306], ["Mo", 1.325, 6.317, 14.425], ["Mo", -1.298, 7.054, 14.537], ["Mo", 5.542, 7.796, 14.642], ["Mo", 2.938, 8.537, 14.751], ["Mo", 0.317, 9.28, 14.863], ["Mo", 7.143, 10.018, 14.97], ["Mo", 4.53, 10.757, 15.07], ["Mo", 1.907, 11.493, 15.172], ["Mo", -0.726, 12.228, 15.273], ["Mo", 6.094, 12.959, 15.373], ["Mo", 3.462, 13.69, 15.474], ["Mo", 0.827, 14.42, 15.577], ["Mo", -1.811, 15.148, 15.684]], "upper_crystal": {"fills_the_heights_above_A": 15.736, "vectors_A": [[-9.4523, 0.0, 0.0], [3.1508, -15.7539, 0.0], [-2.6256, 0.7352, 0.105]], "atoms_A": [["Mo", 1.34, -0.606, 15.684]]}}, "run_times": ["relaxations of the guest in the boundary's holes, on the learned potential PET-MAD (296 atoms): 1,130 s on 32 vCPUs (AMD EPYC).", "r²SCAN relaxation of the boundary with its guest, in our DFT code (296 atoms): 1,226 s on 32 vCPUs (AMD EPYC 9755).", "r²SCAN single points of the grains' perfect crystals, in our DFT code, 2 runs (1 atoms): 7 to 11 s each on one H200.", "r²SCAN relaxation of the clean boundary, in our DFT code (294 atoms): 13 s on one H200.", "relaxations of the guest in the perfect crystal's holes, on the learned potential PET-MAD (145 atoms): 51 s on 32 vCPUs (Intel Xeon).", "r²SCAN relaxation of the guest in the perfect crystal, in our DFT code, 2 runs (144 to 145 atoms): 21 to 32 s each on one H200.", "r²SCAN single point of the perfect supercell, in our DFT code, 2 runs (144 atoms): 8 to 79 s each on one H200.", "r²SCAN single point of the guest in the perfect crystal, in our DFT code (145 atoms): 84 s on one H200.", "PBEsol relaxation of the bulk, in our DFT code (1 atoms): 7 s on 16 vCPUs (AMD EPYC).", "PBEsol single point of the guest in the perfect crystal, in our DFT code (145 atoms): 65 s on one H200.", "PBEsol single point of the perfect supercell, in our DFT code (144 atoms): 38 s on one H200.", "RPBE relaxation of the bulk, in our DFT code (1 atoms): 9 s on 16 vCPUs (AMD EPYC).", "RPBE single point of the guest in the perfect crystal, in our DFT code (145 atoms): 60 s on one H200.", "RPBE single point of the perfect supercell, in our DFT code (144 atoms): 38 s on one H200.", "r²SCAN single point of the bicrystal with its guests, in our DFT code (296 atoms): 180 s on one H100.", "PBEsol single point of the bicrystal with its guests, in our DFT code (296 atoms): 99 s on one H100.", "PBEsol single points of the grains' perfect crystals, in our DFT code (1 atoms): 12 s on one H200.", "RPBE single point of the bicrystal with its guests, in our DFT code (296 atoms): 96 s on one H100.", "RPBE single points of the grains' perfect crystals, in our DFT code (1 atoms): 12 s on one H200.", "r²SCAN single point of the bicrystal, in our DFT code (294 atoms): 154 s on one H200.", "PBEsol single point of the bicrystal, in our DFT code (294 atoms): 83 s on one H200.", "RPBE single point of the bicrystal, in our DFT code (294 atoms): 97 s on one H100.", "r²SCAN transmission in our DFT code (437 atoms): 918 s on one H100.", "PBEsol transmission in our DFT code (437 atoms): 825 s on one H100.", "LAK transmission in our DFT code (437 atoms): 1,098 s on one H100.", "r²SCAN transmission in our DFT code (436 atoms): 521 s on one H200.", "PBEsol transmission in our DFT code (436 atoms): 451 s on one H200.", "LAK transmission in our DFT code (436 atoms): 591 s on one H200.", "r²SCAN relaxation of the boundary with its guests taken out again, in our DFT code (294 atoms): 489 s on 32 vCPUs (Intel Xeon)."]}